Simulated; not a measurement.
{"formula": "Sr3Rh2Ga", "space_group": "Pnma", "property": "orbital make-up of the electronic states", "method": {"name": "r²SCAN, with Löwdin's projections of the states", "program": "our DFT code", "known_error": "In our tests on 61 crystals, our DFT code and VASP agreed within 0.05 eV on a centre and 1 point on a share nine times in ten, but another choice of orbitals often changes a share by 10 to 60% of itself, and typically moves a centre by 0.1 eV, or by 0.3 for an early metal's d and 0.7 for a metal's p."}, "notes": ["Our DFT code projects the states on free atoms' orbitals, made orthogonal by Löwdin's method, and our own script averages over energy, so counts and shares are approximate.", "A shell's centre is the mean energy of the middle 80% of its filled states, over all its element's atoms, and its marks are the means around their 10% and 90% points. Its count includes its share of the bonds, so a formally empty shell has one too.", "Energies are from the Fermi level, and states are counted down to −12 eV, or −17 for Ga 4s and Ga 4p. A shell may have gaps between its marks, so its centre is a mean and needn't be a level. Weight in a distant band can pull a mark far out, and the centre too.", "Densities of states are of both spins, and are converged to about 5%, except beside narrow peaks and in dips. Those at the Fermi level are averaged over about 0.1 eV, so beside a steep edge they take in its tail.", "The rest of the states lies in shells that aren't named, such as most elements' outer s, or in no orbital, as between the atoms. Most metals' empty p shells aren't projected on, so their neighbours' counts and shares take in part of that weight.", "The empty d shell of Sr is projected on for the shares, and not for the counts.", "The d shell of Sr is wide enough to take in part of the neighbours' states, so its weight at the Fermi level can be too high."], "values": {"filled_shells": {"Rh 4d": {"electrons_per_atom": 8.9, "centre_eV": -1.74, "lower_mark_eV": -2.7, "upper_mark_eV": -1.2}, "Ga 4s": {"electrons_per_atom": 1.5, "centre_eV": -6.62, "lower_mark_eV": -7.2, "upper_mark_eV": -2.8}, "Ga 4p": {"electrons_per_atom": 2.3, "centre_eV": -2.53, "lower_mark_eV": -3.3, "upper_mark_eV": -0.8}}, "states_at_the_fermi_level_per_eV_per_atom": 0.54, "mean_states_per_eV_per_atom_in_ranges_from_the_fermi_level": {"−1.5 to 0 eV": 0.88, "−0.3 to 0 eV": 0.52, "0 to 0.3 eV": 0.63, "0 to 1.5 eV": 0.65}, "shares_at_the_fermi_level_percent": {"Sr 4d": 38, "Rh 4d": 24, "Ga 4p": 13, "Ga 4s": 3, "the rest": 23}, "states_at_the_fermi_level_per_eV_per_atom_of_its_element": {"Sr 4d": 0.41, "Rh 4d": 0.39, "Ga 4s": 0.087, "Ga 4p": 0.42}}, "structure": {"cell": {"a": 12.129, "b": 4.328, "c": 12.663}, "sites": [["Sr", "4c", 0.0709, 0.25, 0.1145], ["Sr", "4c", 0.1833, 0.25, 0.8085], ["Sr", "4c", 0.3777, 0.25, 0.0534], ["Rh", "4c", 0.2973, 0.25, 0.4759], ["Rh", "4c", 0.4473, 0.25, 0.814], ["Ga", "4c", 0.1331, 0.25, 0.3629]], "relaxed_in": "r²SCAN", "starting_structure": "a calculated one from the Alexandria database"}, "ground_state": {"method": "r²SCAN", "program": "our DFT code", "energy_above_hull_meV_per_atom": 63, "magnetic_order": "none"}, "notes_on_the_results": {"notes": ["Within 1.5 eV of the Fermi level the density of states, per eV and atom and averaged over about 0.1 eV, is highest (4.25) at the lower end of that range. Within 1.5 eV of the Fermi level it is lowest (0.17) at −0.40 eV."]}, "run_times": {"this_property": ["Our DFT code, r²SCAN single point with density of states, 2 runs (24 atoms, 72 k-points, 540-point k-mesh for the density of states): 3.2 to 3.8 min each on 16 vCPUs (Intel Xeon).", "Of these, the runs added for the analysis of the shells (methods run: r²SCAN) used 61 vCPU-minutes.", "Of these, the runs added for the analysis of the Fermi level (methods run: r²SCAN) used 51 vCPU-minutes.", "A calculation may also rest on runs that weren't added for it."]}}